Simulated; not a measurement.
{"material": "amorphous SiO₂/largely crystalline HfO₂ with an oxide layer of 75% Ta and 25% Nb", "family": "dipole layers between amorphous silica and largely crystalline hafnia", "design": {"dopant": "Ta", "codopant": "Nb", "share": 25}, "added_cations_1e14_per_cm2": {"Nb": 1.81, "Ta": 5.44}, "method": "Learned potentials made this structure. NEP89 quenched the two films, and PET-MAD relaxed them, and then, with every mass set to 25 u, melted the middle of the stack at 5000 K, held it at 3200 K for 4.5 ps, cooled it to 1400 K in 9 ps and then to 100 K, and relaxed it. r²SCAN at 500 eV (PAW, Γ point, dipole correction) then relaxed it for up to 12 steps, towards 0.12 eV/Å. Atoms tagged 0 stayed where the potentials put them, and those tagged 2 moved as one body. The undoped stacks' and crystalline oxides' values were calculated beforehand in the DFT code, with the same PAW files. A threshold shift is the vacuum step of a blank, which is the same stack with a layer of HfO₂, less this stack's.", "check_against_measurements": "This method missed its check: for six elements, differences between mean shifts were 0.32 V off, where 0.25 was allowed and predicting no change gives 0.44. That supports a large change's direction, and not its size. The other quantities are unchecked. No measured shift was compared for Nb.", "limits": "There is no silicon channel, gate metal or fixed charge, and the layer was put at the interface by hand. The potentials have no explicit long-range electrostatics. PET-MAD's energies favour large dipoles more than r²SCAN's do, so it probably exaggerates differences between layers. The slab's free faces can set its gap. The melt's height is fixed by an assumed volume for each oxide, which the added thickness mostly repeats.", "note": "This is one small glass. Its step scatters from glass to glass by 0.6 to 1.2 V, depending on the layer, so only the mean of many is a prediction. A state's shares are as the DFT code divides it among the atoms, and another division would give other shares.", "zero_of_the_shifts": "The blank only adds HfO₂ to HfO₂, which should shift nothing, yet its vacuum step lies 0.26 ± 0.05 V from that of the stack with no layer, for an unknown cause. So the zero of these shifts is unsure by about that much, and those from the blank were mostly more negative than the measured ones. This layer's mean shift is negative from the blank and positive from the stack with no layer, so the calculation doesn't show which way it moves a threshold.", "threshold_shift_of_all_cells_V": {"mean": -0.196, "standard_error": 0.076, "cells": 127, "mean_from_the_stack_with_no_layer": 0.067}, "r2SCAN": {"vacuum_step_hafnia_less_silica_eV": -0.963, "slab_gap_eV": 3.471, "highest_filled_state_shares": {"Si": 0.0, "O": 0.95, "Hf": 0.04, "Ta": 0.01, "Nb": 0.0}, "lowest_empty_state_shares": {"Si": 0.0, "O": 0.32, "Hf": 0.03, "Ta": 0.07, "Nb": 0.57}, "threshold_shift_V": -0.577, "largest_force_left_eV_per_angstrom": 0.089, "dopants": {"Nb": {"effective_coordination_number": 5.17, "oxygen_bond_angstrom": 1.95, "share_of_its_oxygens_on_Si": 0.1, "share_of_its_oxygens_on_Hf": 0.3}, "Ta": {"effective_coordination_number": 5.1, "oxygen_bond_angstrom": 1.943, "share_of_its_oxygens_on_Si": 0.26, "share_of_its_oxygens_on_Hf": 0.48}}, "Si_O_Si_bridges": 43, "oxygens_on_one_Si": 10, "O_O_bonds": 0}, "structure_from_the_learned_potentials": {"cell_angstrom": [10.5, 10.5, 30.0], "elements": "Si O Si O O O O Si Si Si O Si Si O O O O O Si O O O Si Si O O Si O O Si Si O Si O O O O O Si O O Si O O O O O Si Si O O O O Si Si O O O O O O Si Si O O O O Si O Si O O O Hf Hf O Hf Hf O Hf Hf O O O O O O O O O Hf Hf Hf O O O O O O O Hf Hf Hf Hf O O O O Hf O O O Hf O O Hf O O O O O Hf O O O O O Hf O O O O Hf O Hf Hf Hf Hf O O O O O Hf O O O Ta O Nb O O O O Ta Nb Ta Ta O O O O O Ta Ta O O O O O O O", "tags": "1111100100001101100111010101011000010011100001010010110000011100101110112221112112112111112221111212111212121111121222121121221211121111121112211111111111111111111111111111", "positions_angstrom": [[6.244, 6.51, 9.834], [9.329, 1.103, 13.006], [1.662, 3.68, 10.658], [4.359, 0.475, 11.042], [7.973, 9.646, 12.037], [4.228, 0.771, 6.107], [3.615, 0.023, 8.462], [10.122, 6.782, 10.151], [8.544, 1.323, 6.223], [1.654, 8.799, 6.727], [7.317, 7.693, 6.204], [6.32, 3.353, 6.259], [6.698, 4.668, 12.503], [7.958, 3.562, 9.548], [10.498, 6.438, 8.648], [5.637, 2.52, 10.325], [9.066, 5.634, 10.548], [3.289, 8.769, 6.558], [4.272, 9.977, 7.077], [6.725, 7.927, 10.518], [2.451, 0.347, 12.908], [6.459, 5.587, 11.199], [1.027, 1.058, 5.938], [6.358, 3.362, 9.187], [3.034, 5.487, 8.124], [6.999, 0.389, 9.733], [7.544, 6.204, 6.847], [9.273, 8.153, 10.262], [8.376, 9.32, 8.087], [5.902, 1.007, 10.797], [8.954, 4.059, 10.809], [3.107, 3.1, 7.233], [0.102, 6.146, 7.069], [7.594, 2.522, 5.674], [7.888, 10.376, 5.807], [0.038, 3.627, 11.099], [9.104, 5.886, 6.54], [1.35, 9.315, 8.269], [2.841, 0.944, 11.433], [9.525, 0.329, 10.316], [0.763, 6.894, 11.289], [2.081, 4.222, 7.768], [1.308, 1.248, 7.544], [0.946, 4.78, 6.761], [2.177, 1.953, 5.16], [2.496, 2.539, 11.453], [8.712, 1.345, 7.868], [8.064, 8.172, 11.337], [7.343, 9.203, 6.807], [6.665, 4.953, 6.267], [3.946, 2.063, 14.4], [1.139, 9.95, 5.68], [6.477, 1.131, 12.305], [3.87, 5.442, 9.504], [8.544, 0.18, 8.991], [5.803, 9.532, 7.199], [6.145, 2.661, 7.738], [0.892, 7.412, 6.419], [7.179, 6.339, 8.426], [8.004, 3.761, 12.101], [1.416, 3.53, 9.063], [9.424, 1.797, 14.491], [2.012, 0.276, 8.655], [4.918, 3.121, 5.422], [2.836, 4.891, 10.643], [10.025, 1.533, 5.578], [1.823, 0.488, 10.234], [9.456, 10.398, 11.931], [5.336, 4.667, 9.165], [3.613, 2.255, 5.933], [4.626, 6.852, 9.739], [8.542, 7.255, 12.598], [2.145, 9.632, 22.991], [9.151, 7.96, 24.121], [0.412, 5.524, 22.513], [0.307, 5.85, 20.535], [9.066, 2.656, 21.948], [8.654, 10.329, 17.363], [9.161, 4.534, 23.018], [4.176, 4.433, 19.317], [5.874, 7.369, 20.052], [7.402, 6.715, 24.249], [4.055, 5.978, 15.23], [7.383, 1.29, 21.766], [5.65, 1.568, 23.695], [5.819, 3.052, 19.696], [7.604, 8.392, 19.945], [5.667, 3.795, 15.708], [9.143, 3.152, 19.834], [1.158, 6.14, 16.14], [3.892, 0.233, 23.528], [7.394, 0.232, 23.54], [5.649, 7.969, 24.114], [2.604, 8.993, 19.77], [3.89, 3.782, 21.275], [0.58, 3.17, 17.587], [2.237, 5.09, 19.066], [3.904, 9.155, 24.831], [0.273, 8.549, 20.584], [9.152, 1.564, 23.711], [7.889, 7.28, 14.546], [2.233, 2.132, 17.389], [3.557, 9.409, 17.942], [3.912, 5.527, 22.511], [3.906, 6.337, 20.532], [2.151, 1.568, 23.693], [7.565, 5.974, 20.57], [2.14, 7.061, 22.314], [7.472, 4.235, 19.375], [3.927, 1.294, 21.74], [9.889, 0.139, 18.809], [0.168, 5.543, 13.555], [2.238, 2.597, 21.916], [5.662, 4.541, 23.008], [2.086, 0.316, 18.285], [0.391, 0.23, 23.538], [5.642, 7.06, 22.309], [3.902, 6.713, 24.252], [4.022, 3.017, 17.874], [0.397, 9.15, 24.84], [5.144, 8.746, 18.871], [0.951, 10.332, 19.946], [7.391, 9.153, 24.84], [0.393, 7.292, 18.381], [2.161, 4.538, 23.01], [0.402, 6.709, 24.258], [7.386, 3.714, 21.501], [7.417, 5.525, 22.511], [0.429, 3.536, 21.598], [5.763, 5.616, 18.886], [8.998, 5.687, 18.51], [5.651, 9.633, 22.979], [5.725, 1.983, 17.079], [1.89, 2.445, 19.791], [0.531, 3.905, 19.413], [9.227, 7.342, 20.113], [5.672, 2.552, 21.888], [2.148, 7.964, 24.12], [7.251, 9.087, 14.685], [2.436, 4.512, 13.573], [0.508, 0.963, 21.615], [9.155, 7.057, 22.313], [9.145, 9.628, 22.994], [1.96, 7.091, 19.878], [3.003, 7.395, 17.704], [7.627, 6.238, 16.254], [9.588, 4.837, 15.912], [4.008, 3.978, 14.446], [9.298, 0.726, 15.688], [0.905, 4.398, 14.908], [8.246, 2.915, 14.676], [8.825, 8.332, 17.194], [3.124, 9.071, 15.823], [4.756, 9.893, 13.898], [7.586, 4.329, 15.738], [2.772, 7.138, 15.811], [3.14, 0.359, 14.714], [0.354, 7.414, 13.126], [9.789, 7.539, 14.931], [5.263, 4.067, 12.966], [7.44, 3.476, 17.432], [4.202, 0.643, 16.762], [7.142, 5.412, 13.92], [9.751, 6.653, 16.996], [6.42, 0.088, 13.889], [6.398, 1.22, 15.284], [1.752, 1.003, 15.709], [6.976, 0.684, 17.862], [10.49, 9.285, 12.499], [1.948, 7.633, 13.996], [0.257, 2.724, 14.446], [2.528, 3.724, 15.864]]}, "structure_after_r2SCAN": {"cell_angstrom": [10.5, 10.5, 30.0], "elements": "Si O Si O O O O Si Si Si O Si Si O O O O O Si O O O Si Si O O Si O O Si Si O Si O O O O O Si O O Si O O O O O Si Si O O O O Si Si O O O O O O Si Si O O O O Si O Si O O O Hf Hf O Hf Hf O Hf Hf O O O O O O O O O Hf Hf Hf O O O O O O O Hf Hf Hf Hf O O O O Hf O O O Hf O O Hf O O O O O Hf O O O O O Hf O O O O Hf O Hf Hf Hf Hf O O O O O Hf O O O Ta O Nb O O O O Ta Nb Ta Ta O O O O O Ta Ta O O O O O O O", "tags": "1111100100001101100111010101011000010011100001010010110000011100101110112221112112112111112221111212111212121111121222121121221211121111121112211111111111111111111111111111", "positions_angstrom": [[6.29, 6.594, 9.829], [9.537, 1.118, 12.899], [1.723, 3.683, 10.647], [4.444, 0.513, 10.995], [8.108, 9.674, 12.053], [4.228, 0.771, 6.107], [3.615, 0.023, 8.462], [10.187, 6.812, 10.145], [8.544, 1.323, 6.223], [1.654, 8.799, 6.727], [7.317, 7.693, 6.204], [6.32, 3.353, 6.259], [6.854, 4.713, 12.419], [8.019, 3.626, 9.469], [10.498, 6.438, 8.648], [5.739, 2.562, 10.331], [9.169, 5.648, 10.571], [3.289, 8.769, 6.558], [4.272, 9.977, 7.077], [6.772, 8.002, 10.526], [2.605, 0.321, 12.864], [6.579, 5.637, 11.13], [1.027, 1.058, 5.938], [6.402, 3.4, 9.164], [3.034, 5.487, 8.124], [7.036, 0.382, 9.724], [7.544, 6.204, 6.847], [9.32, 8.174, 10.235], [8.376, 9.32, 8.087], [5.978, 1.049, 10.787], [9.041, 4.067, 10.737], [3.107, 3.1, 7.233], [0.102, 6.146, 7.069], [7.594, 2.522, 5.674], [7.888, 10.376, 5.807], [0.105, 3.615, 11.078], [9.104, 5.886, 6.54], [1.35, 9.315, 8.269], [2.926, 0.953, 11.396], [9.59, 0.321, 10.257], [0.895, 6.949, 11.191], [2.081, 4.222, 7.768], [1.308, 1.248, 7.544], [0.946, 4.78, 6.761], [2.177, 1.953, 5.16], [2.561, 2.54, 11.433], [8.712, 1.345, 7.868], [8.135, 8.198, 11.329], [7.343, 9.203, 6.807], [6.665, 4.953, 6.267], [4.199, 2.084, 14.243], [1.139, 9.95, 5.68], [6.622, 1.178, 12.254], [3.911, 5.447, 9.48], [8.544, 0.18, 8.991], [5.803, 9.532, 7.199], [6.145, 2.661, 7.738], [0.892, 7.412, 6.419], [7.179, 6.339, 8.426], [8.097, 3.747, 12.016], [1.443, 3.518, 9.06], [9.718, 1.799, 14.374], [2.012, 0.276, 8.655], [4.918, 3.121, 5.422], [2.882, 4.897, 10.626], [10.025, 1.533, 5.578], [1.865, 0.489, 10.238], [9.62, 10.384, 11.862], [5.328, 4.647, 9.133], [3.613, 2.255, 5.933], [4.666, 6.863, 9.73], [8.639, 7.27, 12.554], [2.569, 9.684, 22.721], [9.575, 8.012, 23.851], [0.836, 5.576, 22.243], [0.707, 5.922, 20.281], [9.492, 2.706, 21.687], [8.944, 10.302, 17.228], [9.585, 4.586, 22.748], [4.572, 4.497, 19.078], [6.297, 7.4, 19.801], [7.826, 6.767, 23.979], [4.39, 6.008, 15.096], [7.805, 1.336, 21.498], [6.073, 1.62, 23.425], [6.222, 3.043, 19.415], [8.001, 8.475, 19.783], [5.963, 3.794, 15.578], [9.545, 3.139, 19.597], [1.488, 6.17, 15.995], [4.316, 0.285, 23.258], [7.817, 0.284, 23.27], [6.073, 8.021, 23.844], [3.032, 9.035, 19.596], [4.309, 3.821, 21.012], [0.92, 3.29, 17.316], [2.638, 5.137, 18.845], [4.328, 9.207, 24.561], [0.689, 8.583, 20.391], [9.576, 1.616, 23.441], [8.114, 7.316, 14.505], [2.569, 2.169, 17.292], [3.942, 9.435, 17.755], [4.336, 5.579, 22.241], [4.341, 6.384, 20.273], [2.575, 1.62, 23.423], [8.002, 6.025, 20.293], [2.564, 7.113, 22.044], [7.886, 4.246, 19.144], [4.337, 1.338, 21.466], [10.238, 0.123, 18.613], [0.453, 5.558, 13.452], [2.641, 2.649, 21.639], [6.086, 4.593, 22.738], [2.432, 0.308, 18.094], [0.815, 0.282, 23.268], [6.066, 7.112, 22.039], [4.325, 6.765, 23.982], [4.368, 3.051, 17.693], [0.821, 9.202, 24.57], [5.561, 8.725, 18.587], [1.326, 10.349, 19.725], [7.815, 9.205, 24.57], [0.762, 7.369, 18.166], [2.585, 4.59, 22.74], [0.826, 6.761, 23.988], [7.794, 3.759, 21.238], [7.841, 5.577, 22.241], [0.848, 3.615, 21.324], [6.194, 5.623, 18.646], [9.499, 5.586, 18.31], [6.074, 9.685, 22.709], [6.077, 1.999, 17.014], [2.236, 2.513, 19.488], [0.864, 4.022, 19.144], [9.634, 7.43, 19.867], [6.092, 2.582, 21.61], [2.572, 8.016, 23.85], [7.487, 9.104, 14.74], [2.691, 4.567, 13.504], [0.922, 1.046, 21.357], [9.578, 7.109, 22.043], [9.569, 9.68, 22.724], [2.371, 7.143, 19.632], [3.359, 7.413, 17.534], [7.956, 6.208, 16.176], [9.897, 4.879, 15.696], [4.267, 3.996, 14.364], [9.596, 0.715, 15.556], [1.184, 4.368, 14.83], [8.561, 2.93, 14.536], [9.122, 8.294, 17.118], [3.405, 9.094, 15.682], [5.055, 9.924, 13.807], [7.858, 4.333, 15.566], [3.094, 7.165, 15.644], [3.415, 0.384, 14.604], [0.61, 7.413, 13.061], [10.047, 7.574, 14.812], [5.439, 4.087, 12.843], [7.814, 3.44, 17.239], [4.542, 0.668, 16.631], [7.332, 5.44, 13.832], [10.112, 6.66, 16.812], [6.722, 0.101, 13.814], [6.714, 1.249, 15.196], [2.061, 1.039, 15.624], [7.303, 0.675, 17.784], [10.647, 9.276, 12.42], [2.237, 7.674, 13.85], [0.568, 2.7, 14.295], [2.839, 3.748, 15.763]]}, "run_times": ["melt and quench of 2 cells with the learned potential PET-MAD, 64 runs (172 atoms): 3,466 to 6,627 s each on 4 vCPUs (AMD EPYC, Intel Xeon).", "r²SCAN relaxation, 128 runs (172 atoms): 137 to 808 s each on 16 vCPUs (AMD EPYC, Intel Xeon).", "HSE06 single point, 4 runs (172 atoms): 474 to 618 s each on 16 vCPUs (AMD EPYC)."]}